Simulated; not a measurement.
{"formula": "MgS", "space_group": "Fm-3m", "property": "the elastic constants, and the bulk, shear and Young's moduli", "method": {"name": "small strains, starting from the crystal as relaxed in optB86b-vdW", "program": "VASP 6.6.1", "run_in": "optB86b-vdW", "as_run": ["VASP strained the relaxed crystal, in optB86b-vdW."], "in_general": "The cell is strained slightly along each independent direction, its atoms are relaxed, and the elastic constants are read from the stresses, in the ground state's own method and magnetic order. The moduli are Hill's means for a dense polycrystal at 0 K. They say how a perfect crystal gives at first, and nothing of when it yields or breaks. Our DFT code, VASP or ABINIT gives the forces and stresses, and our own scripts fit the constants to them. Outside our DFT code they also relax the atoms, and they correct VASP's stress for its cutoff."}, "notes": ["VASP strained the relaxed crystal, in optB86b-vdW."], "values": {"bulk_modulus_in_GPa": 77, "shear_modulus_in_GPa": 55, "Young's_modulus_in_GPa": 134}, "structure": {"cell": {"a": 5.205}, "sites": [["Mg", "4a", 0, 0, 0], ["S", "4b", 0.5, 0.5, 0.5]], "relaxed_in": "optB86b-vdW", "starting_structure": "a measured one from the Crystallography Open Database"}, "notes_on_the_results": {"notes": ["Elastic constants in GPa (atoms relaxed under strains of about 1%): C₁₁ = 151, C₁₂ = 40.5, C₄₄ = 55.8.", "A polycrystal, by Hill's mean: bulk modulus 77.2 GPa, shear modulus 55.5 GPa, Young's modulus 134 GPa, Poisson's ratio 0.21."]}, "run_times": {"this_calculation": ["The learned potential PET-OMat, finite-difference Hessian to precondition DFT's relaxation, 2 runs (2 atoms): 1 s each on 4 vCPUs (AMD EPYC).", "VASP, optB86b-vdW relaxation in a fixed cell for the elastic constants, 2 runs (2 atoms, 8×8×8 k-mesh, 1 step): 17 to 18 s each on 16 vCPUs (AMD EPYC).", "Together these used 9.5 vCPU-minutes."]}}